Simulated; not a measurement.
{"formula": "Ti2NbN3", "space_group": "Immm", "property": "relaxed structure and formation energy", "method": {"name": "r²SCAN", "program": "dft", "known_error": "On compounds other than oxides and halides in our tests, it missed measured formation enthalpies by 0.06 eV per atom and volumes by 1.6% on average. Its competing phases and elements may have used any of our builds. Put on one zero, their energies agreed within 0.13 meV per atom in nine of ten, but about one magnetic run in fifty ended in another state."}, "notes": ["A learned potential took the relaxation's first steps, and DFT finished it. No distortion of lower symmetry was looked for, except any that an order of spins or orbitals brings, so the crystal may be unstable against one.", "The hull is built from a list of measured and predicted phases of these elements, in the same method. Most of those were relaxed by a learned potential and then loosely by DFT, which in a few left the potential's cell as it was.", "In our tests the cohesive energies of 22 transition metals missed by 0.4 eV per atom on average, and a compound carries its elements' errors in proportion.", "The states at the Fermi level are averaged over about 0.1 eV.", "A label such as N1 counts that element's sites, in the structure's order.", "The formation energy is relative to ω-Ti (lower in r²SCAN than its usual form), bcc Nb and N₂ molecules.", "Our list of phases has no other structure of this formula, so none was compared."], "structure": {"cell": {"a": 3.028, "b": 4.295, "c": 9.146}, "sites": [["Ti", "4i", 0, 0, 0.3352], ["Nb", "2a", 0, 0, 0], ["N", "2d", 0.5, 0, 0.5], ["N", "4j", 0.5, 0, 0.1752]], "relaxed_in": "r²SCAN", "before_relaxation": {"source": "a calculated one from the Alexandria database", "space_group": "Immm", "cell": {"a": 3.052, "b": 4.331, "c": 9.174}, "sites": [["Ti", "4i", 0, 0, 0.3359], ["Nb", "2a", 0, 0, 0], ["N", "2d", 0.5, 0, 0.5], ["N", "4j", 0.5, 0, 0.1766]]}}, "values": {"formation_energy_eV_per_atom": -1.674, "energy_above_hull_meV_per_atom": 67, "cohesive_energy_eV_per_atom": 6.7, "band_gap_eV": 0.0, "states_at_fermi_level_per_eV_per_atom": 0.42, "unenhanced_sommerfeld_coefficient_mJ_per_K2_per_mol_of_atoms": 0.98, "density_g_per_cm3": 6.44, "volume_Å3_per_atom": 9.91, "magnetic_order": "none", "dimensions_of_bonding": 3, "is_polar": false, "nearest_neighbours_Å": {"Ti–N": 2.11, "Nb–N": 2.15}, "neighbours": {"Ti": "6 N (2 at 2.11, 2 at 2.14 and 2 at 2.15 Å), 7 Ti (1 at 3.01, 2 at 3.03 and 4 at 3.06 Å) and 5 Nb (4 at 3.03 and 1 at 3.07 Å) [TiN₆ octahedron]", "Nb": "6 N (2 at 2.15 and 4 at 2.20 Å), 2 Nb at 3.03 Å and 10 Ti (8 at 3.03 and 2 at 3.07 Å) [NbN₆ octahedron, angles 87 to 93°]", "N1": "4 Ti at 2.14 Å and 2 Nb at 2.15 Å", "N2": "4 Ti (2 at 2.11 and 2 at 2.15 Å) and 2 Nb at 2.20 Å"}, "lowest_mixture_of_other_formulas": [{"formula": "TiN", "space_group": "Fm-3m", "share_of_atoms": 0.667, "formation_energy_eV_per_atom": -1.943, "structure_is_from": "the Materials Project"}, {"formula": "NbN", "space_group": "P-62m", "share_of_atoms": 0.333, "formation_energy_eV_per_atom": -1.338, "structure_is_by_analogy": true}], "energy_above_that_mixture_meV_per_atom": 67}, "notes_on_the_results": {"notes": ["Through its 6 N, Ti shares edges with 7 Ti and 5 Nb, and corners with 4 Ti (Ti–N–Ti 175 to 180°) and 2 Nb. Through its 6 N, Nb shares edges with 10 Ti and 2 Nb, and corners with 4 Ti and 2 Nb (Nb–N–Nb 180°).", "No lower state came from starting with parallel or opposed spins."]}, "run_times": {"relaxation_and_ground_state": ["The learned potential PET-MAD, first guess at the structure, which DFT may not use (6 atoms): 12 s on 4 vCPUs (AMD EPYC).", "r²SCAN single point, 10 runs: from 6 s (6 atoms, 540 k-points, light settings) to 14 s (12 atoms, 270 k-points, spin-polarised, light settings) on 4 vCPUs (AMD EPYC), summing to 92 s.", "r²SCAN single point, 2 runs (12 atoms, 288 k-points, spin-polarised, light settings): 8 to 9 s each on 16 vCPUs (AMD EPYC).", "r²SCAN relaxation (6 atoms, 576 k-points, 5 steps): 10 s on 4 vCPUs (AMD EPYC).", "r²SCAN relaxation (6 atoms, 1,536 k-points, 5 steps): 8 s on 16 vCPUs (AMD EPYC).", "r²SCAN single point with band energies (6 atoms, 960 k-points, bands at 588 k-points): 7 s on 16 vCPUs (AMD EPYC).", "Together these used 16 vCPU-minutes."]}}